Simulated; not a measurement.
{"formula": "Mg2Ag8Au", "space_group": "C2/m", "property": "orbital make-up of the electronic states", "method": {"name": "r²SCAN, with Löwdin's projections of the states", "program": "our DFT code", "known_error": "In our tests on 61 crystals, our DFT code and VASP agreed within 0.05 eV on a centre and 1 point on a share nine times in ten, but another choice of orbitals often changes a share by 10 to 60% of itself, and typically moves a centre by 0.1 eV, or by 0.3 for an early metal's d and 0.7 for a metal's p."}, "notes": ["Our DFT code projects the states on free atoms' orbitals, made orthogonal by Löwdin's method, and our own script averages over energy, so counts and shares are approximate.", "A shell's centre is the mean energy of the middle 80% of its filled states, over all its element's atoms, and its marks are the means around their 10% and 90% points. Its count includes its share of the bonds, so a formally empty shell has one too.", "Energies are from the Fermi level, and states are counted down to −12 eV. A shell may have gaps between its marks, so its centre is a mean and needn't be a level. Weight in a distant band can pull a mark far out, and the centre too.", "Densities of states are of both spins, and are converged to about 5%, except beside narrow peaks and in dips. Those at the Fermi level are averaged over about 0.1 eV, so beside a steep edge they take in its tail.", "These states are calculated without spin–orbit coupling, which would split Au 5d."], "caution": "Some of these results are doubtful; see the notes after them.", "structure": {"cell": {"a": 14.815, "b": 4.123, "c": 6.553, "beta": 106.13}, "sites": [["Mg", "4i", 0.2766, 0, 0.3508], ["Ag", "4i", 0.0926, 0, 0.4524], ["Ag", "4i", 0.1796, 0, 0.9074], ["Ag", "4i", 0.3604, 0, 0.8146], ["Ag", "4i", 0.4571, 0, 0.2738], ["Au", "2a", 0, 0, 0]], "relaxed_in": "r²SCAN", "starting_structure": "a calculated one from the Alexandria database"}, "values": {"filled_shells": {"Ag 4d": {"electrons_per_atom": 9.9, "centre_eV": -4.97, "lower_mark_eV": -6.2, "upper_mark_eV": -3.6}, "Au 5d": {"electrons_per_atom": 9.8, "centre_eV": -4.31, "lower_mark_eV": -6.2, "upper_mark_eV": -3.0}}, "states_at_the_fermi_level_per_eV_per_atom": 0.26, "mean_states_per_eV_per_atom_in_ranges_from_the_fermi_level": {"−1.5 to 0 eV": 0.26, "−0.3 to 0 eV": 0.26, "0 to 0.3 eV": 0.27, "0 to 1.5 eV": 0.26}, "shares_at_the_fermi_level_percent": {"Ag 4d": 10, "Au 5d": 2, "the rest": 88}, "states_at_the_fermi_level_per_eV_per_atom_of_its_element": {"Ag 4d": 0.035, "Au 5d": 0.062}}, "ground_state": {"method": "r²SCAN", "program": "our DFT code", "energy_above_hull_meV_per_atom": 59, "magnetic_order": "none"}, "notes_on_the_results": {"notes": ["Within 1.5 eV of the Fermi level the density of states, per eV and atom and averaged over about 0.1 eV, is highest (0.28) at −0.70 eV. Within 1.5 eV of the Fermi level it is lowest (0.24) at +0.95 eV.", "The rest of the states lies in shells that aren't named, such as most elements' outer s, or in no orbital, as between the atoms. At the Fermi level it is so large that the named shells are a poor description. Most metals' empty p shells aren't projected on, so their neighbours' counts and shares take in part of that weight."]}, "run_times": {"this_property": ["Our DFT code, r²SCAN single point with density of states (11 atoms, 486 k-points, 3,179-point k-mesh for the density of states): 99 s on 16 vCPUs (Intel Xeon)."]}}